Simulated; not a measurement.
{"formula": "La2O2(SeO3)", "space_group": "Pc", "property": "spin–orbit splittings at the band edges", "method": {"name": "r²SCAN with spin–orbit coupling", "program": "dft", "known_error": "In our tests on 11 semiconductors with no atom heavier than tellurium, r²SCAN's split-off energies were typically 5% under the measured ones (in Carrier and Wei, arXiv:cond-mat/0403409), while its gaps are usually too narrow, and its spin splittings have had only one test against measurement (Sakano et al., arXiv:1205.3005)."}, "notes": ["The bands, and so the gap, were made self-consistent with spin–orbit coupling, with no atom moved.", "Coordinates of k are in the reciprocal axes of the conventional cell.", "The remaining notes are on the crystal's structure and ground state.", "The gap in r²SCAN is typically 20 to 30% too narrow, by our tests."], "caution": "The crystal's structure or ground state is in some doubt; see the notes after the results.", "values": {"r²SCAN_gap_without_the_coupling_eV": 4.0, "r²SCAN_gap_with_the_coupling_eV": 3.99, "valence_top_at": "near k = (0.08, 0, 0)", "conduction_bottom_at": "near k = (0.63, 0.42, −0.33)", "valence_spin_splitting_meV": 3, "valence_spin_splitting_coefficient_α_eV_Å": "under 0.05", "conduction_spin_splitting_meV": 2}, "structure": {"cell": {"a": 8.858, "b": 11.278, "c": 5.719, "beta": 108.39}, "sites": [["La", "2a", 0, 0.1097, 0], ["La", "2a", 0.338, 0.1154, 0.6548], ["La", "2a", 0.6402, 0.3838, 0.8163], ["La", "2a", 0.6615, 0.111, 0.3373], ["Se", "2a", 0.3237, 0.3697, 0.1417], ["Se", "2a", 0.9628, 0.3645, 0.4531], ["O", "2a", 0.0286, 0.2518, 0.6532], ["O", "2a", 0.1654, 0.0007, 0.8298], ["O", "2a", 0.2466, 0.261, 0.2734], ["O", "2a", 0.4498, 0.2902, 0.0253], ["O", "2a", 0.4567, 0.4427, 0.3846], ["O", "2a", 0.4938, 0.0119, 0.9921], ["O", "2a", 0.6073, 0.2129, 0.6736], ["O", "2a", 0.8197, 0.4312, 0.5529], ["O", "2a", 0.8339, 0.0018, 0.1665], ["O", "2a", 0.8457, 0.2883, 0.1967]], "relaxed_in": "r²SCAN", "starting_structure": "a guess, made by putting other elements into another crystal's structure, and relaxing or resizing it with learned potentials"}, "ground_state": {"method": "r²SCAN", "program": "dft", "energy_above_hull_meV_per_atom": 8, "magnetic_order": "none"}, "notes_on_the_results": {"notes": ["Without the coupling, neither edge is a threefold level that lies clear of the other bands, so no split-off energy is given.", "Spins at the valence edge: the band's two branches lie 2.6 meV apart. The edge lies 0.062 Å⁻¹ from Γ, where time reversal makes them meet, and 1.7 meV higher than the band there. Near Γ they have no splitting that is linear in k, or one with a coefficient under 0.05 eV Å. The fit gives about 0.035, which is too small to be resolved here.", "Spins at the conduction edge: the band's two branches lie 2.3 meV apart. The edge is a valley away from the k-points at which time reversal makes them meet, so it has no linear coefficient.", "The remaining notes are on the crystal's structure and ground state.", "The crystal lies 8 meV per atom above another structure of this formula, one from our own calculations in space group Cmc2_1."]}, "run_times": {"this_property": ["r²SCAN+SOC single point with band energies (32 atoms, 24 k-points, with a search for the band edges over many further k-points): 4.3 min on 16 vCPUs (AMD EPYC)."]}}